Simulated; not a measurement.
{"formula": "KRhHfS3", "space_group": "P2_1/m", "property": "electric field gradients and quadrupole couplings", "method": {"name": "r²SCAN", "program": "dft", "known_error": "In our tests on 74 crystals, 83 quadrupole couplings of various elements lay typically 10% from the measured ones, and within 25% four times in five, though small ones can be far off."}, "notes": ["The gradients are for atoms at rest. Vzz is the tensor's principal value of largest size. A coupling is the size of eQVzz/h, for the isotope's tabulated quadrupole moment Q (Stone, IAEA, INDC(NDS)-0833, 2021). A site's number counts its element's sites in the structure's order.", "Spin–orbit coupling is left out, which can move the gradients at and beside Hf. In our tests it moved some heavy elements' by next to nothing, and Bi's in Bi₂Se₃ by over half."], "caution": "Some of these results are doubtful; see the notes after them.", "structure": {"cell": {"a": 8.465, "b": 3.672, "c": 9.197, "beta": 109.97}, "sites": [["K", "2e", 0.2149, 0.25, 0.2454], ["Rh", "2e", 0.0958, 0.25, 0.5921], ["Hf", "2e", 0.6807, 0.25, 0.1628], ["S", "2e", 0.122, 0.25, 0.8615], ["S", "2e", 0.5415, 0.25, 0.8584], ["S", "2e", 0.7599, 0.25, 0.4507]], "relaxed_in": "r²SCAN", "starting_structure": "a calculated one from the Alexandria database"}, "values": {"sites": {"K": {"Vzz_1e21_V_per_m2": -1.59, "asymmetry": 0.28, "Vzz_axis": "at 36° to its shortest bond (to S)", "isotope": "39K", "quadrupole_coupling_size_MHz": 2.31, "highest_NQR_line_MHz": 1.17}, "Rh": {"Vzz_1e21_V_per_m2": -4.26, "asymmetry": 0.06}, "Hf": {"Vzz_1e21_V_per_m2": -5.65, "asymmetry": 0.84, "isotope": "177Hf", "quadrupole_coupling_size_MHz": 460, "highest_NQR_line_MHz": 91.1}, "S1": {"Vzz_1e21_V_per_m2": 7.11, "asymmetry": 0.18, "isotope": "33S", "quadrupole_coupling_size_MHz": 11.9, "highest_NQR_line_MHz": 6.0}, "S2": {"Vzz_1e21_V_per_m2": -1.45, "asymmetry": 0.16, "isotope": "33S", "quadrupole_coupling_size_MHz": 2.44, "highest_NQR_line_MHz": 1.22}, "S3": {"Vzz_1e21_V_per_m2": -9.32, "asymmetry": 0.85, "isotope": "33S", "quadrupole_coupling_size_MHz": 15.6, "highest_NQR_line_MHz": 8.71}}}, "ground_state": {"method": "r²SCAN", "program": "dft", "energy_above_hull_meV_per_atom": 54, "magnetic_order": "none"}, "notes_on_the_results": {"notes": ["At Rh, Hf, S1, S2 and S3, a coarser mesh of k-points may change the gradient by up to a quarter, or by 0.04 × 10²¹ V/m² where it is small.", "Where the asymmetry is near 1, Vzz's sign and axis say little."]}, "run_times": {"this_property": ["r²SCAN single point with electric field gradients, 2 runs (12 atoms): 24 s (336 k-points) and 26 s (700 k-points) on 16 vCPUs (Intel Xeon)."]}}